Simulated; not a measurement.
{"formula": "NdVO4", "space_group": "I4_1/amd", "property": "the electronic and static permittivities, Born charges and optical vibrations at Γ", "method": {"name": "the dielectric response, starting from the crystal as relaxed in LDA", "program": "our DFT code", "run_in": "LDA", "as_run": ["Our DFT code calculated the response to a field and the vibrations at Γ by perturbation theory in LDA, for the relaxed crystal."], "by_quantity": ["birefringence: LDA, of the electrons alone, at long wavelengths; in size", "refractive index: LDA, of the electrons alone, at long wavelengths"], "in_general": "Perturbation theory gives the electronic permittivity and, except in most magnets, the Born charges. Where it can't take the ground state's functional, another stands in. Harmonic vibrations give the ions' part. Against measurements, r²SCAN's electronic permittivity was typically 5% off (HSE06's 2%), at worst 31% high or 66% low, and the top frequency 3%. Across 120 crystals, r²SCAN's static permittivity was typically 4% off below 20, and 21% above. Our DFT code gives the electrons' response and force constants. A repeat uses VASP. Our own scripts take slopes where runs give only forces or Berry phases, impose symmetry and sum rules, find the modes, and apply Gonze and Lee's formulas.", "caveats": ["Our PAW files hold the 4f electrons of Nd in the core, as those of a trivalent ion, so its 4f moments and levels are left out unless a method treats that shell by name."]}, "notes": ["Our DFT code calculated the response to a field and the vibrations at Γ by perturbation theory in LDA, for the relaxed crystal."], "values": {"electronic_permittivity": 4.28, "static_permittivity": 10.4, "refractive_index": 2.07, "birefringence": 0.221, "lowest_optical_vibration_at_Γ_in_cm⁻¹": 73, "highest_vibration_at_Γ_without_the_longitudinal_shift_in_cm⁻¹": 905, "highest_vibration_at_Γ_with_the_longitudinal_shift_in_cm⁻¹": 961}, "structure": {"origin_choice": 2, "cell": {"a": 7.264, "c": 6.34}, "sites": [["Nd", "4a", 0, 0.75, 0.125], ["V", "4b", 0, 0.25, 0.375], ["O", "16h", 0, 0.0698, 0.2045]], "relaxed_in": "LDA", "starting_structure": "a measured one from the Crystallography Open Database"}, "notes_on_the_results": {"notes": ["Electronic permittivity ε∞, with the ions held: 3.97 in the plane of a and b and 4.90 along c, with a mean of 4.28. Well below the gap and above the vibrations, the mean gives a refractive index of 2.070, and the birefringence is 0.221, with the higher index for a field along c.", "Born charges in e, as means over directions: Nd +4.50 (principal values +4.22, +4.22 and +5.05), V +3.76 (principal values +3.26, +3.26 and +4.77), O −2.06 (principal values −3.94, −1.52 and −0.73).", "Static permittivity, with the ions free and the cell held: 9.10 in the plane of a and b and 13.0 along c, with a mean of 10.4. Of the 6.11 that the ions add to the mean, 2.13 comes from the vibration at 243 cm⁻¹ (kinetic energy 45% O, 42% Nd and 12% V), 1.98 from that at 172 cm⁻¹ (43% O, 33% Nd and 24% V) and 0.88 from that at 803 cm⁻¹ (68% O and 32% V). The polar vibrations' mean frequency, weighted by what each adds and taken over inverse squares, is 233 cm⁻¹.", "Optical vibrations at Γ, without the longitudinal shift, run from 73 to 905 cm⁻¹, and number 33. The lowest one's kinetic energy is 100% O, and the highest one's 100% O. With the field that a long polar wave brings, the highest frequency in any direction is 961 cm⁻¹, and that vibration's kinetic energy is 67% O and 33% V."]}, "run_times": {"this_calculation": ["Our DFT code, LDA DFPT Γ-point phonons, permittivity and Born charges with their ground state (12 atoms, 5×5×5 k-mesh): 2.5 min on 16 vCPUs (Intel Xeon)."]}}